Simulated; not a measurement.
{"formula": "Al2SnO(BO3)2", "space_group": "R32", "property": "piezoelectric response", "method": {"name": "r²SCAN, from the Berry phases and stresses of strained cells, the Born charges and the vibrations at Γ, at 0 K", "program": "dft", "known_error": "In our tests of r²SCAN on three crystals like wurtzite, d₃₃ was 2 to 20% from the measured one, and a soft crystal's coefficients, or those whose electrons' and atoms' parts largely cancel, can be much further off."}, "notes": ["The coefficients are the independent ones of one domain, in Voigt's notation, with x along a and y in the plane of a and b. e is for a held strain, and d for a free crystal. Both change sign in the inverted crystal.", "The values leave out spin–orbit coupling.", "The remaining notes are on the crystal's structure and ground state.", "The gap in r²SCAN is typically 20 to 30% too narrow, by our tests."], "caution": "Some of these results are doubtful; see the notes after them.", "values": {"largest_longitudinal_e_C_per_m2": null, "largest_longitudinal_d_pC_per_N": null, "largest_shear_d_pC_per_N": null, "size_of_hydrostatic_d_pC_per_N": null, "largest_longitudinal_g_mV_m_per_N": null, "largest_thickness_coupling_k2_percent": null, "largest_shear_thickness_coupling_k2_percent": null, "largest_clamped_film_e31f_C_per_m2": null, "largest_harvesting_figure_GPa": null, "e_C_per_m2": null, "d_pC_per_N": null}, "structure": {"cell": {"a": 4.888, "c": 24.153}, "sites": [["Al", "6c", 0, 0, 0.4305], ["Sn", "3a", 0, 0, 0], ["B", "6c", 0, 0, 0.2648], ["O", "3b", 0, 0, 0.5], ["O", "18f", 0.0306, 0.6147, 0.9335]], "relaxed_in": "r²SCAN", "starting_structure": "a calculated one from the Open Quantum Materials Database"}, "ground_state": {"method": "r²SCAN", "program": "dft", "energy_above_hull_meV_per_atom": 118, "magnetic_order": "none"}, "notes_on_the_results": {"notes": ["The numbers that follow are only as calculated, and are too unsure to count as results. A small error in the forces would change the coefficients e by more than a quarter, mostly through the vibration at 34 cm⁻¹. That vibration's kinetic energy is 79% O and 12% Al.", "Piezoelectric stress coefficients, with x along a and y in the plane of a and b: e₁₁ = 0.22 and e₁₄ = −0.31 C/m². Strain coefficients, for a free crystal, as calculated but too unsure to count: d₁₁ = 5.4 and d₁₄ = −35.8 pC/N.", "Elastic constants, with the atoms free and no field: C₁₁ = 177, C₁₂ = 62.6, C₁₃ = 74.2, C₃₃ = 152, C₄₄ = 12.2 and C₁₄ = 11.2 GPa.", "The longitudinal e is largest in size along a, at +0.22 C/m². Of that, +0.45 comes from the electrons with the atoms held, and −0.23 from the atoms' shifts, to which the vibration at 1272 cm⁻¹ (71% B and 28% O, by kinetic energy) gives −0.22.", "A plate's most nearly longitudinal thickness vibration has a coupling k² of up to 0.2%, with the plate's normal along a. Along it, the static permittivity with the cell held is 13.0, and the stiffness against stretching is 177 GPa. A shear thickness vibration's k² is too unsure to count as a result, since a small error in the forces would change it by more than a quarter.", "A clamped film's transverse coefficient e₃₁,f is too unsure to count as a result, since a small error in the forces would change it by more than a quarter.", "The strain coefficients d are too unsure to count one by one, since together they would change by more than a quarter with C₁₁, C₂₂, … C₆₆ each 1 GPa stiffer and the vibrations stiffer by their likely error. Most of that change comes from the vibrations, the lowest of which is at 34 cm⁻¹. So stiffened, the largest longitudinal d would be 3.0 pC/N, a plate's largest voltage coefficient g would be 27.1 mV m/N and the largest shear coefficient would be 23.1 pC/N. The crystal isn't polar, so an equal pressure on all sides gives no polarisation.", "Those oversensitive figures came out as follows: the shear k² 3.9%, e₃₁,f 0.54 C/m², e₃₁,f²/ε 2.5 GPa, the largest longitudinal d 5.4 pC/N, a plate's largest g 42.0 mV m/N and the largest shear coefficient 36.6 pC/N."]}, "run_times": {"this_property": ["r²SCAN DFPT Γ-point phonons, permittivity and Born charges with their ground state (12 atoms, 64 k-points, further k-points of its own for the field's response): 27 s on 16 vCPUs (Intel Xeon).", "r²SCAN single point with Berry-phase polarisation, 5 runs (12 atoms, 5×5×5 k-mesh): 10 to 31 s each on 4 vCPUs (Intel Xeon), summing to 96 s.", "Together these used 14 vCPU-minutes."]}}